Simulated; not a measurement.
{"formula": "MgGeTeO6", "space_group": "P-31c", "property": "phonon spectrum", "method": {"name": "harmonic phonons by finite displacements in r²SCAN", "program": "The DFT code for the forces and phonopy 4.13 for the interpolation, with our own scripts for the force constants and sums", "known_error": "In our tests of r²SCAN on insulators without moments, the highest optical frequency at Γ, without any longitudinal shift, was typically 1.3% from the measured one (91 crystals) and the entropy at 298 K 1.2% (62), with nine in ten within about 6 and 4%, but one soft polar mode was 30% too low."}, "notes": ["The force constants are from frozen waves at 4 distinct wavevectors, on a superlattice that is at least 9 Å across.", "The LO–TO splitting is from Born charges and ε∞ found by perturbation theory with r²SCAN.", "The optical frequencies at Γ are without the shift of the longitudinal modes.", "On a superlattice under 10 Å across the displacements may be off by 5% or more, since it has few of the long waves on which they rest.", "The sums over the modes are given whether or not the crystal survives to each temperature, and leave out anharmonicity and thermal expansion.", "An instability between the calculated wavevectors could be missed, as could a weak one to a uniform strain.", "The Debye temperature is that of a Debye spectrum with the same mean frequency, and can lie far from the usual one, which rests on the sound waves.", "The dispersion's lines are in the reciprocal axes of the conventional cell, and run from Γ up to the wave that doubles the primitive cell. A point with * is interpolated, which is least sure for the lowest branches, and can make a real mode imaginary. At ζ = 0 the longitudinal modes have their shift for that direction. On a superlattice under 10 Å across, a low mode with * can be off by half or more, as one was in our test of HfVGe.", "The values leave out spin–orbit coupling.", "The remaining notes are on the crystal's structure and ground state.", "The gap in r²SCAN is typically 20 to 30% too narrow, by our tests."], "values": {"has_imaginary_modes": false, "highest_frequency_cm-1": 766, "optical_frequencies_at_gamma_cm-1": [83, 83, 138, 159, 171, 232, 232, 252, 254, 254, 260, 260, 303, 303, 328, 328, 346, 346, 346, 365, 365, 369, 369, 374, 374, 403, 422, 484, 484, 486, 486, 543, 543, 562, 562, 563, 582, 613, 613, 628, 628, 652, 658, 661, 706, 706, 712, 713, 716, 716, 751], "highest_longitudinal_frequency_at_gamma_cm-1": 766, "frequencies_at_zone_boundary_cm-1": {"A": [57, 57, 57, 57, 95, 95, 164, 164, 244, 244, 244, 244, 278, 278, 278, 278, 328, 328, 340, 340, 358, 358, 358, 358, 372, 372, 372, 372, 414, 414, 485, 485, 485, 485, 553, 553, 553, 553, 591, 591, 620, 620, 620, 620, 657, 657, 712, 712, 712, 712, 712, 712, 751, 751], "M": [113, 113, 121, 125, 141, 158, 195, 219, 221, 226, 242, 251, 255, 260, 273, 275, 275, 287, 288, 319, 328, 329, 331, 337, 355, 375, 389, 397, 433, 465, 499, 505, 509, 509, 530, 543, 562, 569, 600, 616, 632, 633, 643, 647, 663, 676, 681, 684, 710, 712, 720, 730, 733, 733], "L": [115, 115, 121, 121, 148, 148, 208, 208, 229, 229, 239, 239, 259, 259, 261, 261, 288, 288, 307, 307, 326, 326, 340, 340, 362, 362, 394, 394, 449, 449, 503, 503, 505, 505, 538, 538, 570, 570, 604, 604, 629, 629, 645, 645, 678, 678, 681, 681, 708, 708, 725, 725, 732, 732]}, "dispersion_cm-1": {"(ζ, 0, 0)": {"ζ = 0": [0, 0, 0, 83, 83, 138, 159, 171, 232, 232, 252, 254, 260, 260, 265, 303, 303, 328, 328, 346, 346, 365, 365, 369, 369, 374, 374, 403, 408, 422, 484, 486, 486, 492, 543, 562, 562, 563, 582, 613, 613, 628, 628, 652, 658, 661, 688, 706, 706, 712, 713, 716, 751, 766], "ζ = 1/4*": [66, 78, 102, 124, 142, 143, 157, 167, 234, 238, 242, 245, 250, 261, 271, 286, 289, 304, 310, 332, 335, 347, 352, 356, 364, 378, 389, 396, 425, 446, 499, 499, 501, 510, 527, 536, 567, 577, 579, 621, 624, 630, 635, 650, 657, 671, 685, 702, 704, 709, 715, 718, 739, 757], "ζ = 1/2": [113, 113, 121, 125, 141, 158, 195, 219, 221, 226, 242, 251, 255, 260, 273, 275, 275, 287, 288, 319, 328, 329, 331, 337, 355, 375, 389, 397, 433, 465, 499, 505, 509, 509, 530, 543, 562, 569, 600, 616, 632, 633, 643, 647, 663, 676, 681, 684, 710, 712, 720, 730, 733, 733]}, "(ζ, ζ, 0)": {"ζ = 0": [0, 0, 0, 83, 83, 138, 159, 171, 232, 232, 252, 254, 260, 260, 265, 303, 303, 328, 328, 346, 346, 365, 365, 369, 369, 374, 374, 403, 408, 422, 484, 486, 486, 492, 543, 562, 562, 563, 582, 613, 613, 628, 628, 652, 658, 661, 688, 706, 706, 712, 713, 716, 751, 766], "ζ = 1/3*": [128, 128, 143, 146, 146, 148, 189, 189, 234, 234, 237, 248, 251, 251, 259, 267, 267, 282, 316, 316, 332, 332, 348, 350, 362, 362, 370, 370, 441, 460, 498, 500, 525, 525, 544, 547, 549, 549, 607, 607, 628, 628, 649, 667, 667, 671, 680, 680, 709, 709, 727, 727, 729, 729], "ζ = 1/2": [113, 113, 121, 125, 141, 158, 195, 219, 221, 226, 242, 251, 255, 260, 273, 275, 275, 287, 288, 319, 328, 329, 331, 337, 355, 375, 389, 397, 433, 465, 499, 505, 509, 509, 530, 543, 562, 569, 600, 616, 632, 633, 643, 647, 663, 676, 681, 684, 710, 712, 720, 730, 733, 733]}, "(0, 0, ζ)": {"ζ = 0": [0, 0, 0, 83, 83, 138, 159, 171, 232, 232, 254, 254, 260, 260, 303, 303, 314, 328, 346, 346, 346, 348, 365, 365, 369, 369, 374, 374, 403, 422, 484, 484, 486, 486, 543, 543, 562, 562, 582, 601, 613, 613, 628, 628, 652, 661, 706, 706, 712, 713, 716, 716, 751, 751], "ζ = 1/4*": [30, 30, 51, 76, 76, 127, 160, 169, 236, 236, 252, 252, 265, 265, 295, 295, 318, 332, 340, 346, 351, 351, 363, 363, 370, 370, 374, 374, 407, 420, 484, 484, 486, 486, 546, 546, 560, 560, 585, 598, 615, 615, 626, 626, 654, 660, 708, 708, 712, 712, 715, 715, 751, 751], "ζ = 1/2": [57, 57, 57, 57, 95, 95, 164, 164, 244, 244, 244, 244, 278, 278, 278, 278, 328, 328, 340, 340, 358, 358, 358, 358, 372, 372, 372, 372, 414, 414, 485, 485, 485, 485, 553, 553, 553, 553, 591, 591, 620, 620, 620, 620, 657, 657, 712, 712, 712, 712, 712, 712, 751, 751]}}, "density_of_states": {"bin_width_cm-1": 40, "percent_of_modes": [0, 1, 5, 6, 3, 5, 10, 7, 8, 7, 2, 2, 7, 5, 4, 8, 6, 9, 6, 0]}, "mean_frequency_cm-1": 427, "mean_frequency_by_element_cm-1": {"Mg": 262, "Ge": 287, "Te": 265, "O": 505}, "debye_temperature_of_the_mean_frequency_K": 820, "widest_gap_cm-1": 19, "branch_groups": [{"branches": 30, "range_cm-1": [0, 465], "kinetic_energy_percent": {"O": 46, "Mg": 20, "Ge": 17, "Te": 17}}, {"branches": 24, "range_cm-1": [484, 766], "kinetic_energy_percent": {"O": 92}}], "zero_point_energy_meV_per_atom": 79.5, "vibrational_free_energy_meV_per_atom": {"50 K": 79, "100 K": 79, "200 K": 73, "298 K": 61, "600 K": -10, "1000 K": -157}, "vibrational_entropy_J_per_K_mol_atoms": {"50 K": 0.6, "100 K": 2.7, "200 K": 8.9, "298 K": 14.9, "600 K": 29.1, "1000 K": 41.1}, "isochoric_heat_capacity_J_per_K_mol_atoms": {"50 K": 1.5, "100 K": 5.4, "200 K": 12.8, "298 K": 17.4, "600 K": 22.5, "1000 K": 24.0}, "isochoric_specific_heat_at_298_K_J_per_g_K": 0.489, "mean_on_site_force_constant_N_per_m": {"Mg": 106, "Ge": 457, "Te": 804, "O": 269}, "rms_displacement_along_one_axis_at_298_K_Å": {"Mg": 0.079, "Ge": 0.059, "Te": 0.054, "O": 0.07}, "rms_displacement_along_one_axis_at_0_K_Å": {"Mg": 0.053, "Ge": 0.033, "Te": 0.028, "O": 0.051}, "rms_displacement_by_axis_at_298_K_Å": {"Mg": {"c": 0.077, "perpendicular to c": 0.08}, "Ge": {"c": 0.069, "perpendicular to c": 0.054}, "Te": {"c": 0.062, "perpendicular to c": 0.05}, "O": {"c": 0.073, "perpendicular to c": 0.069}}}, "structure": {"cell": {"a": 4.969, "c": 9.096}, "sites": [["Mg", "2b", 0, 0, 0], ["Ge", "2c", "1/3", "2/3", 0.25], ["Te", "2d", "2/3", "1/3", 0.25], ["O", "12i", 0.0045, 0.359, 0.1354]], "relaxed_in": "r²SCAN", "starting_structure": "a calculated one from the Alexandria database"}, "ground_state": {"method": "r²SCAN", "program": "dft", "energy_above_hull_meV_per_atom": 0, "magnetic_order": "none"}, "notes_on_the_results": {"notes": ["The zone's boundary is listed only where a wave doubles the cell. The softest mode there has 42% of its kinetic energy on Te, 30% on O and 24% on Ge, and moves the atoms mostly perpendicular to c."]}, "run_times": {"this_property": ["r²SCAN single point (18 atoms, 96 k-points): 15 s on 4 vCPUs (AMD EPYC).", "r²SCAN single point, 47 runs: from 8 s (18 atoms, 96 k-points) to 25 s (36 atoms, 48 k-points) on 16 vCPUs (AMD EPYC), summing to 14 min.", "r²SCAN DFPT permittivity and Born charges with their ground state (18 atoms, 75 k-points, further k-points of its own for the field's response): 13 s on 16 vCPUs (AMD EPYC).", "phonopy, phonon spectrum and thermal properties from given force constants (18 atoms): 6 s on 4 vCPUs (AMD EPYC).", "phonopy, phonon density of states from given force constants (18 atoms): 3 s on 4 vCPUs (AMD EPYC).", "phonopy, phonon dispersion from given force constants (18 atoms): 2 s on 4 vCPUs (AMD EPYC).", "Together these used 3.8 vCPU-hours."]}}